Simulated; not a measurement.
{"material": "amorphous Al₁O₁.₀₉N₀.₂₇ on Si₃Ge", "family": "amorphous insulators on silicon, germanium and other cubic channels", "design": {"channel": "Si3Ge", "host": "Al", "guest": null, "share": 0.3, "nitrogen": 0.2}, "what": "one periodic stack of amorphous Al₁O₁.₀₉N₀.₂₇ and Si₃Ge(001), with two interfaces", "formula": "Al62Ge24N20O79Si64", "method": "A stack is periodic, with two abrupt interfaces on Si₃Ge(001), and has no native oxide, interlayer, hydrogen or fixed charge. The insulator has just enough extra anions to take the electrons of the faces' cut bonds. The channel is an unstrained, ordered cell of eight atoms, and not a random alloy. The insulator was melted and quenched between the faces by the learned potential PET-MAD, with every mass set to 25 u, under restraints that keep the channel whole, its back bonds free of anions, the anions apart and the film unpolarised. Then r²SCAN relaxed it for up to about eight steps at one k-point, with the channel's inner planes held, and lined up the two sides by the potentials at their atoms. The insulator's edges are medians over 6 cells of the glass alone, which PET-MAD quenched and r²SCAN relaxed. They are from PBE0 with 1/ε∞ of exact exchange, in one snapshot of PET-MAD's zero-point and 300 K vibrations. The channel's edges are HSE06's at r²SCAN's lattice, with the valence edge raised as spin–orbit coupling raises r²SCAN's. The code is our DFT code, but for the channel's lattice and spin–orbit shift and the glass's ε∞, which are VASP's.", "check_against_measurements": {"summary": "This method failed its check, against internal photoemission from one group on 12 channels and photoemission from seven groups on silicon. Between channels, a change in the insulator's conduction edge over the channel's valence edge was 0.68 eV off (root mean square), where 0.5 was allowed and predicting no change gives 0.70. A change of insulator was 0.69 eV off for electrons, against 0.64, and 0.87 for holes, against 0.92. Without silica, both were about twice as far off as predicting no change. Against internal photoemission, the conduction edges of insulators other than silica lay 0.5 eV too low on silicon, on average, and 0.5 eV too high on germanium. Barriers for holes were 0.7 eV too high on average, and Al₂O₃'s and HfO₂'s on silicon 0.9 to 2.3 eV too high. Nine of the alloy channels weren't compared, SiGe among them. The channel's gap, which the barrier for electrons subtracts, is unchecked, as are the density, the permittivity and the bonds.", "properties": {}}, "caveats": ["The potential feels no long-range field, and it sets where the ions near the interface end up, and so the interface's dipole. Melting eight pairs again in r²SCAN moved their mean barriers by up to 0.7 eV, and the standard errors leave that out.", "A stack has a gap if r²SCAN gives it over 0.3 eV at its one k-point. The others are averaged in, and the mean is unsound if they are the majority.", "By our own rule, a cell is partly crystallised if its cations' strongest Bragg peak is over half a perfect crystal's. Glassy ones have 0.15 to 0.4 of it, and some lie between.", "The hybrid's gaps of these glasses can miss those of real films by about 2 eV either way. Silica's is 9.9 eV against a measured 8.9 (Afanas'ev and Stesmans, 2000)."], "against_photoemission": "This very pair wasn't compared. In the check's Al₂O₃ on Si, the insulator's conduction edge over the channel's valence edge is 1.37 eV below the median of 4 series of measurements (whose values span 0.6 eV), and the barrier for holes is 1.87 eV above the median of 6 series of measurements (whose values span 1.0 eV). Nitrogen moves the valence edge, and this design may miss by another amount.", "this_stack": {"electron_barrier_ev": null, "hole_barrier_ev": null, "r2scan_gap_at_one_k_point_ev": 0.633}, "mean_of_all_stacks": {"electron_barrier_ev": null, "hole_barrier_ev": null, "percent_with_a_gap": 70.0}, "partly_crystallised": false, "strongest_bragg_peak_of_the_cations": 0.182, "mean_atom_of_the_channel_faces": {"bonds_to_insulator_anions": 1.938, "bonds_to_insulator_cations": 0.125, "bonds_along_the_face": 0.0, "share_with_under_four_bonds": 0.062}, "largest_force_left_ev_angstrom": 0.108, "quench_ps": 13.8, "structure_from_learned_potential": {"lattice_angstrom": [[10.99, 0.0, 0.0], [0.0, 10.99, 0.0], [0.0, 0.0, 32.075]], "sites_fractional": [["Si", 0.0368, 0.0204, 0.4339], ["Si", 0.2382, 0.2325, 0.4359], ["Si", 0.9827, 0.4619, 0.4296], ["Si", 0.2759, 0.7814, 0.4344], ["Si", 0.4929, 0.9769, 0.437], ["Si", 0.7761, 0.2686, 0.4174], ["Si", 0.5333, 0.5256, 0.4324], ["Si", 0.7591, 0.7079, 0.4258], ["Ge", 0.1329, 0.3659, 0.3881], ["Si", 0.3882, 0.1257, 0.3929], ["Ge", 0.1341, 0.8784, 0.3882], ["Si", 0.3836, 0.6319, 0.392], ["Ge", 0.6249, 0.3843, 0.3839], ["Si", 0.8944, 0.1211, 0.3854], ["Ge", 0.6371, 0.8694, 0.3919], ["Si", 0.8937, 0.6102, 0.3829], ["Si", 0.0066, 0.2497, 0.342], ["Ge", 0.2581, 0.0075, 0.3444], ["Si", 0.0066, 0.7528, 0.3438], ["Ge", 0.2561, 0.5055, 0.3462], ["Si", 0.4995, 0.2506, 0.3446], ["Ge", 0.7546, 1.0, 0.3449], ["Si", 0.5032, 0.7525, 0.3453], ["Ge", 0.7538, 0.5035, 0.34], ["Si", 0.1236, 0.1264, 0.2998], ["Si", 0.3764, 0.3736, 0.2998], ["Si", 0.1236, 0.6264, 0.2998], ["Si", 0.3764, 0.8736, 0.2998], ["Si", 0.6236, 0.1264, 0.2998], ["Si", 0.8764, 0.3736, 0.2998], ["Si", 0.6236, 0.6264, 0.2998], ["Si", 0.8764, 0.8736, 0.2998], ["Si", 0.9986, 0.0014, 0.2579], ["Si", 0.2514, 0.2486, 0.2579], ["Si", 0.9986, 0.5014, 0.2579], ["Si", 0.2514, 0.7486, 0.2579], ["Si", 0.4986, 0.0014, 0.2579], ["Si", 0.7514, 0.2486, 0.2579], ["Si", 0.4986, 0.5014, 0.2579], ["Si", 0.7514, 0.7486, 0.2579], ["Ge", 0.1236, 0.3736, 0.2151], ["Si", 0.3764, 0.1264, 0.2151], ["Ge", 0.1236, 0.8736, 0.2151], ["Si", 0.3764, 0.6264, 0.2151], ["Ge", 0.6236, 0.3736, 0.2151], ["Si", 0.8764, 0.1264, 0.2151], ["Ge", 0.6236, 0.8736, 0.2151], ["Si", 0.8764, 0.6264, 0.2151], ["Si", 0.9986, 0.2486, 0.1713], ["Ge", 0.2514, 0.0014, 0.1713], ["Si", 0.9986, 0.7486, 0.1713], ["Ge", 0.2514, 0.5014, 0.1713], ["Si", 0.4986, 0.2486, 0.1713], ["Ge", 0.7514, 0.0014, 0.1713], ["Si", 0.4986, 0.7486, 0.1713], ["Ge", 0.7514, 0.5014, 0.1713], ["Si", 0.1236, 0.1264, 0.1285], ["Si", 0.3764, 0.3736, 0.1285], ["Si", 0.1236, 0.6264, 0.1285], ["Si", 0.3764, 0.8736, 0.1285], ["Si", 0.6236, 0.1264, 0.1285], ["Si", 0.8764, 0.3736, 0.1285], ["Si", 0.6236, 0.6264, 0.1285], ["Si", 0.8764, 0.8736, 0.1285], ["Si", 0.9984, 0.9997, 0.0855], ["Si", 0.2502, 0.249, 0.0846], ["Si", 0.9933, 0.5075, 0.0873], ["Si", 0.2447, 0.7543, 0.0851], ["Si", 0.4888, 0.0136, 0.0853], ["Si", 0.7404, 0.2572, 0.0879], ["Si", 0.4977, 0.5063, 0.0868], ["Si", 0.7386, 0.7557, 0.0862], ["Ge", 0.111, 0.3748, 0.0449], ["Si", 0.3731, 0.1363, 0.0361], ["Ge", 0.107, 0.8634, 0.0378], ["Si", 0.3863, 0.6447, 0.0443], ["Ge", 0.6145, 0.3785, 0.0429], ["Si", 0.8736, 0.1401, 0.0495], ["Ge", 0.6069, 0.8853, 0.0432], ["Si", 0.8577, 0.6221, 0.0456], ["Si", 0.9749, 0.2611, 0.0016], ["Ge", 0.2602, 0.9735, 0.9964], ["Si", 0.9292, 0.7653, 0.9983], ["Ge", 0.2693, 0.4918, 0.0132], ["Si", 0.4732, 0.295, 0.994], ["Ge", 0.7535, 0.0126, 0.0055], ["Si", 0.485, 0.7776, 0.994], ["Ge", 0.7766, 0.4618, 0.9967], ["O", 0.1348, 0.1293, 0.448], ["O", 0.148, 0.6479, 0.7656], ["N", 0.9438, 0.9894, 0.9043], ["Al", 0.9308, 0.4867, 0.8371], ["Al", 0.5146, 0.8974, 0.864], ["O", 0.304, 0.6311, 0.8417], ["O", 0.1363, 0.2569, 0.8242], ["O", 0.7872, 0.114, 0.5236], ["Al", 0.0414, 0.6394, 0.597], ["O", 0.2332, 0.395, 0.7619], ["Al", 0.3114, 0.4147, 0.7121], ["Al", 0.4468, 0.6149, 0.7128], ["N", 0.628, 0.7803, 0.5317], ["O", 0.6525, 0.6646, 0.7544], ["Al", 0.4433, 0.3601, 0.8591], ["N", 0.0511, 0.7074, 0.5409], ["Al", 0.1743, 0.6209, 0.8804], ["Al", 0.9466, 0.0074, 0.7112], ["O", 0.142, 0.7804, 0.8919], ["Al", 0.6199, 0.1524, 0.9181], ["O", 0.6518, 0.4676, 0.5981], ["O", 0.5571, 0.8794, 0.7343], ["O", 0.437, 0.9463, 0.5851], ["Al", 0.3123, 0.4732, 0.5841], ["O", 0.8141, 0.6706, 0.6048], ["O", 0.7279, 0.8618, 0.7974], ["O", 0.8476, 0.357, 0.8474], ["O", 0.6989, 0.1891, 0.4487], ["Al", 0.6473, 0.1391, 0.4953], ["Al", 0.6816, 0.9255, 0.7007], ["O", 0.5897, 0.589, 0.6792], ["O", 0.8137, 0.5414, 0.7278], ["O", 0.0059, 0.9452, 0.4761], ["N", 0.565, 0.7514, 0.8376], ["O", 0.8076, 0.6037, 0.8259], ["Al", 0.5777, 0.7853, 0.7802], ["Al", 0.1015, 0.266, 0.6912], ["Al", 0.7312, 0.6848, 0.9395], ["N", 0.6201, 0.0242, 0.8786], ["Al", 0.8951, 0.2294, 0.542], ["Al", 0.1137, 0.8112, 0.7549], ["N", 0.4867, 0.5035, 0.891], ["Al", 0.435, 0.3521, 0.5081], ["Al", 0.1122, 0.8551, 0.6599], ["O", 0.86, 0.8946, 0.9929], ["Al", 0.9466, 0.6243, 0.5033], ["O", 0.2378, 0.8185, 0.6275], ["O", 0.382, 0.8798, 0.4474], ["O", 0.2379, 0.5079, 0.5331], ["O", 0.0131, 0.7323, 0.642], ["N", 0.8783, 0.3516, 0.9776], ["N", 0.561, 0.2726, 0.9516], ["O", 0.5651, 0.9667, 0.6624], ["O", 0.5418, 0.0277, 0.4812], ["Al", 0.1403, 0.4023, 0.5058], ["N", 0.7848, 0.0292, 0.7254], ["Al", 0.2635, 0.2563, 0.7917], ["O", 0.4092, 0.7458, 0.6786], ["O", 0.2618, 0.5988, 0.9259], ["O", 0.5696, 0.2633, 0.5183], ["Al", 0.1066, 0.4927, 0.7585], ["O", 0.5898, 0.7283, 0.9622], ["Al", 0.2907, 0.6927, 0.7917], ["O", 0.1966, 0.9856, 0.9408], ["O", 0.0457, 0.4062, 0.7117], ["Al", 0.2774, 0.2136, 0.6292], ["O", 0.9228, 0.8283, 0.8353], ["Al", 0.7136, 0.3056, 0.8288], ["Al", 0.8739, 0.8203, 0.6382], ["Al", 0.5626, 0.5795, 0.6243], ["O", 0.9179, 0.082, 0.8125], ["N", 0.1815, 0.8777, 0.7102], ["Al", 0.7795, 0.9598, 0.9066], ["Al", 0.2756, 0.9081, 0.5831], ["N", 0.0739, 0.4988, 0.8649], ["O", 0.9685, 0.4891, 0.5969], ["O", 0.6511, 0.4168, 0.7909], ["Al", 0.6275, 0.3065, 0.5712], ["O", 0.5684, 0.7324, 0.6067], ["Al", 0.2715, 0.8375, 0.9242], ["Al", 0.7621, 0.7604, 0.8412], ["O", 0.8421, 0.723, 0.4715], ["O", 0.1922, 0.587, 0.6082], ["O", 0.1388, 0.002, 0.8481], ["Al", 0.5437, 0.1322, 0.8346], ["Al", 0.4436, 0.8933, 0.6939], ["Al", 0.4497, 0.6608, 0.868], ["O", 0.0664, 0.2094, 0.8939], ["Al", 0.0887, 0.8609, 0.5121], ["O", 0.7079, 0.5174, 0.943], ["O", 0.0545, 0.1597, 0.9777], ["O", 0.4069, 0.5559, 0.6198], ["N", 0.6454, 0.1475, 0.5941], ["Al", 0.0324, 0.0886, 0.6227], ["O", 0.4243, 0.0068, 0.8317], ["Al", 0.8069, 0.5023, 0.5792], ["Al", 0.3498, 0.4679, 0.9256], ["O", 0.7484, 0.7944, 0.8973], ["Al", 0.0582, 0.0847, 0.9303], ["N", 0.9756, 0.9604, 0.6554], ["O", 0.2679, 0.3065, 0.4832], ["Al", 0.7084, 0.7693, 0.5808], ["Al", 0.608, 0.4074, 0.9175], ["Al", 0.1367, 0.3441, 0.8726], ["Al", 0.5248, 0.339, 0.7654], ["Al", 0.7342, 0.5515, 0.7798], ["Al", 0.7011, 0.6698, 0.5006], ["Al", 0.4291, 0.1767, 0.6924], ["O", 0.4235, 0.6908, 0.7626], ["O", 0.81, 0.285, 0.7339], ["O", 0.3677, 0.0333, 0.7047], ["N", 0.6467, 0.6196, 0.4493], ["O", 0.0728, 0.1217, 0.7144], ["Al", 0.5284, 0.0536, 0.6155], ["Al", 0.0313, 0.887, 0.8711], ["Al", 0.2996, 0.6629, 0.6442], ["N", 0.5999, 0.2793, 0.8719], ["Al", 0.2184, 0.6692, 0.5284], ["O", 0.8849, 0.6912, 0.9571], ["Al", 0.2145, 0.0348, 0.7236], ["O", 0.8726, 0.3626, 0.4407], ["Al", 0.0618, 0.3567, 0.5968], ["O", 0.4308, 0.1692, 0.6367], ["O", 0.8081, 0.5747, 0.529], ["O", 0.3364, 0.7541, 0.5536], ["Al", 0.4885, 0.7994, 0.5616], ["N", 0.0378, 0.5055, 0.477], ["O", 0.7827, 0.9046, 0.5985], ["N", 0.3667, 0.4028, 0.9785], ["O", 0.1954, 0.078, 0.6187], ["N", 0.2752, 0.2678, 0.6876], ["O", 0.2232, 0.344, 0.6018], ["O", 0.9273, 0.1196, 0.5828], ["O", 0.25, 0.098, 0.7746], ["O", 0.2034, 0.7557, 0.4799], ["O", 0.7188, 0.0515, 0.9505], ["Al", 0.7127, 0.167, 0.7431], ["N", 0.424, 0.2775, 0.8086], ["Al", 0.7174, 0.6503, 0.7036], ["O", 0.0363, 0.2519, 0.6402], ["O", 0.3989, 0.8117, 0.8907], ["O", 0.7669, 0.792, 0.6822], ["Al", 0.2683, 0.9875, 0.8156], ["O", 0.2924, 0.5613, 0.6926], ["O", 0.4675, 0.4625, 0.472], ["Al", 0.035, 0.1332, 0.844], ["O", 0.6622, 0.1764, 0.7975], ["O", 0.1688, 0.9463, 0.5468], ["Al", 0.7747, 0.0576, 0.5779], ["O", 0.9747, 0.8932, 0.7536], ["O", 0.4577, 0.4483, 0.732], ["O", 0.2311, 0.8433, 0.7948], ["O", 0.2962, 0.3567, 0.8871], ["Al", 0.8977, 0.4077, 0.7345], ["O", 0.0432, 0.3091, 0.5419], ["O", 0.7942, 0.3416, 0.56], ["O", 0.4321, 0.384, 0.5615], ["N", 0.3596, 0.85, 0.9746], ["O", 0.9668, 0.4628, 0.7824], ["Al", 0.8708, 0.9397, 0.7942], ["O", 0.5531, 0.2191, 0.7257]]}, "structure_after_r2scan": {"lattice_angstrom": [[10.99, 0.0, 0.0], [0.0, 10.99, 0.0], [0.0, 0.0, 32.075]], "sites_fractional": [["Si", 0.0356, 0.0159, 0.4319], ["Si", 0.2365, 0.2268, 0.4338], ["Si", 0.9814, 0.4579, 0.4276], ["Si", 0.2764, 0.7781, 0.4319], ["Si", 0.4918, 0.9736, 0.4352], ["Si", 0.7745, 0.2649, 0.4164], ["Si", 0.5317, 0.5186, 0.4304], ["Si", 0.7566, 0.7035, 0.4243], ["Ge", 0.1329, 0.3625, 0.387], ["Si", 0.389, 0.1236, 0.3924], ["Ge", 0.1331, 0.8746, 0.3869], ["Si", 0.3829, 0.6275, 0.3914], ["Ge", 0.6251, 0.3796, 0.3826], ["Si", 0.8927, 0.1181, 0.3854], ["Ge", 0.6376, 0.867, 0.3917], ["Si", 0.8936, 0.6087, 0.3822], ["Si", 0.0046, 0.2468, 0.3416], ["Ge", 0.2579, 0.0071, 0.3439], ["Si", 0.0049, 0.751, 0.3428], ["Ge", 0.2552, 0.5043, 0.3452], ["Si", 0.4983, 0.2487, 0.3435], ["Ge", 0.7534, 0.9993, 0.3442], ["Si", 0.5026, 0.7508, 0.345], ["Ge", 0.7529, 0.5027, 0.3394], ["Si", 0.1236, 0.1264, 0.2998], ["Si", 0.3764, 0.3736, 0.2998], ["Si", 0.1236, 0.6264, 0.2998], ["Si", 0.3764, 0.8736, 0.2998], ["Si", 0.6236, 0.1264, 0.2998], ["Si", 0.8764, 0.3736, 0.2998], ["Si", 0.6236, 0.6264, 0.2998], ["Si", 0.8764, 0.8736, 0.2998], ["Si", 0.9986, 0.0014, 0.2579], ["Si", 0.2514, 0.2486, 0.2579], ["Si", 0.9986, 0.5014, 0.2579], ["Si", 0.2514, 0.7486, 0.2579], ["Si", 0.4986, 0.0014, 0.2579], ["Si", 0.7514, 0.2486, 0.2579], ["Si", 0.4986, 0.5014, 0.2579], ["Si", 0.7514, 0.7486, 0.2579], ["Ge", 0.1236, 0.3736, 0.2151], ["Si", 0.3764, 0.1264, 0.2151], ["Ge", 0.1236, 0.8736, 0.2151], ["Si", 0.3764, 0.6264, 0.2151], ["Ge", 0.6236, 0.3736, 0.2151], ["Si", 0.8764, 0.1264, 0.2151], ["Ge", 0.6236, 0.8736, 0.2151], ["Si", 0.8764, 0.6264, 0.2151], ["Si", 0.9986, 0.2486, 0.1713], ["Ge", 0.2514, 0.0014, 0.1713], ["Si", 0.9986, 0.7486, 0.1713], ["Ge", 0.2514, 0.5014, 0.1713], ["Si", 0.4986, 0.2486, 0.1713], ["Ge", 0.7514, 0.0014, 0.1713], ["Si", 0.4986, 0.7486, 0.1713], ["Ge", 0.7514, 0.5014, 0.1713], ["Si", 0.1236, 0.1264, 0.1285], ["Si", 0.3764, 0.3736, 0.1285], ["Si", 0.1236, 0.6264, 0.1285], ["Si", 0.3764, 0.8736, 0.1285], ["Si", 0.6236, 0.1264, 0.1285], ["Si", 0.8764, 0.3736, 0.1285], ["Si", 0.6236, 0.6264, 0.1285], ["Si", 0.8764, 0.8736, 0.1285], ["Si", 0.9986, 0.9974, 0.0852], ["Si", 0.2513, 0.2477, 0.0842], ["Si", 0.9955, 0.5047, 0.0871], ["Si", 0.2456, 0.753, 0.0847], ["Si", 0.4904, 0.0111, 0.0852], ["Si", 0.7417, 0.2554, 0.0878], ["Si", 0.5001, 0.5032, 0.0865], ["Si", 0.7411, 0.7524, 0.0859], ["Ge", 0.1094, 0.37, 0.0438], ["Si", 0.3733, 0.1314, 0.0354], ["Ge", 0.1068, 0.8603, 0.0368], ["Si", 0.3873, 0.6414, 0.0441], ["Ge", 0.6147, 0.3736, 0.0416], ["Si", 0.8727, 0.1361, 0.0491], ["Ge", 0.6078, 0.8812, 0.0429], ["Si", 0.8589, 0.6173, 0.0449], ["Si", 0.9724, 0.2551, 0.0007], ["Ge", 0.2622, 0.9663, 0.9962], ["Si", 0.9287, 0.7608, 0.998], ["Ge", 0.2759, 0.4809, 0.0155], ["Si", 0.4745, 0.2867, 0.9935], ["Ge", 0.7545, 0.0069, 0.0052], ["Si", 0.4864, 0.7716, 0.9942], ["Ge", 0.7784, 0.4563, 0.9966], ["O", 0.1329, 0.1245, 0.4464], ["O", 0.1474, 0.6381, 0.7642], ["N", 0.943, 0.9835, 0.9022], ["Al", 0.929, 0.477, 0.8367], ["Al", 0.5144, 0.8881, 0.8634], ["O", 0.3033, 0.6223, 0.8405], ["O", 0.1349, 0.2463, 0.8234], ["O", 0.788, 0.1043, 0.5218], ["Al", 0.0407, 0.6305, 0.5947], ["O", 0.2318, 0.3846, 0.7614], ["Al", 0.3092, 0.4045, 0.7117], ["Al", 0.4456, 0.6036, 0.7119], ["N", 0.6274, 0.7683, 0.5298], ["O", 0.6527, 0.6549, 0.7529], ["Al", 0.4431, 0.3496, 0.8586], ["N", 0.0487, 0.7003, 0.5388], ["Al", 0.1742, 0.6112, 0.8797], ["Al", 0.9439, 0.9975, 0.7103], ["O", 0.1422, 0.7708, 0.8914], ["Al", 0.6195, 0.1438, 0.9171], ["O", 0.6497, 0.4506, 0.5969], ["O", 0.556, 0.8693, 0.7333], ["O", 0.4364, 0.9322, 0.5831], ["Al", 0.3047, 0.4653, 0.5831], ["O", 0.8074, 0.6518, 0.6039], ["O", 0.7289, 0.8516, 0.7966], ["O", 0.8478, 0.3451, 0.8455], ["O", 0.6954, 0.1909, 0.4488], ["Al", 0.6466, 0.1327, 0.4944], ["Al", 0.679, 0.9157, 0.699], ["O", 0.5872, 0.5764, 0.6776], ["O", 0.8113, 0.5297, 0.7256], ["O", 0.0051, 0.9406, 0.4745], ["N", 0.5647, 0.7419, 0.8366], ["O", 0.8051, 0.5939, 0.825], ["Al", 0.5777, 0.7749, 0.7792], ["Al", 0.0994, 0.2565, 0.69], ["Al", 0.7311, 0.6769, 0.9394], ["N", 0.6195, 0.0158, 0.8774], ["Al", 0.8975, 0.2167, 0.5405], ["Al", 0.1123, 0.8012, 0.7533], ["N", 0.4867, 0.493, 0.8897], ["Al", 0.4364, 0.3452, 0.5074], ["Al", 0.1104, 0.8481, 0.6574], ["O", 0.8614, 0.8911, 0.9911], ["Al", 0.9437, 0.6158, 0.5016], ["O", 0.2373, 0.8073, 0.626], ["O", 0.3803, 0.8773, 0.4458], ["O", 0.2306, 0.5009, 0.5319], ["O", 0.0101, 0.7259, 0.6386], ["N", 0.8807, 0.3496, 0.9756], ["N", 0.5589, 0.2641, 0.95], ["O", 0.5618, 0.9543, 0.6607], ["O", 0.5415, 0.0222, 0.4796], ["Al", 0.1383, 0.3939, 0.5037], ["N", 0.7822, 0.022, 0.7214], ["Al", 0.2622, 0.2456, 0.7912], ["O", 0.4076, 0.7349, 0.6778], ["O", 0.2639, 0.5904, 0.9245], ["O", 0.5706, 0.2564, 0.5193], ["Al", 0.1052, 0.4824, 0.7588], ["O", 0.5903, 0.7222, 0.9618], ["Al", 0.2904, 0.6835, 0.7905], ["O", 0.1952, 0.976, 0.9402], ["O", 0.0457, 0.3965, 0.7115], ["Al", 0.2761, 0.2054, 0.628], ["O", 0.9234, 0.8164, 0.8352], ["Al", 0.7128, 0.2953, 0.8275], ["Al", 0.8718, 0.8129, 0.6372], ["Al", 0.5598, 0.5644, 0.6227], ["O", 0.9192, 0.0704, 0.8108], ["N", 0.1762, 0.8695, 0.7083], ["Al", 0.7788, 0.9518, 0.9063], ["Al", 0.2776, 0.8866, 0.5798], ["N", 0.0737, 0.4886, 0.8637], ["O", 0.9679, 0.4806, 0.5946], ["O", 0.6495, 0.4077, 0.79], ["Al", 0.637, 0.2899, 0.571], ["O", 0.566, 0.7163, 0.6042], ["Al", 0.2718, 0.8283, 0.9241], ["Al", 0.7583, 0.7501, 0.8408], ["O", 0.8395, 0.715, 0.4703], ["O", 0.1897, 0.5786, 0.6075], ["O", 0.1382, 0.9909, 0.847], ["Al", 0.5429, 0.1228, 0.8342], ["Al", 0.4421, 0.8826, 0.6929], ["Al", 0.4487, 0.651, 0.8674], ["O", 0.0675, 0.1988, 0.893], ["Al", 0.0871, 0.8541, 0.5101], ["O", 0.708, 0.5112, 0.9413], ["O", 0.0511, 0.1536, 0.9764], ["O", 0.4037, 0.5445, 0.6185], ["N", 0.6472, 0.131, 0.5927], ["Al", 0.0285, 0.0818, 0.6227], ["O", 0.4232, 0.9972, 0.8307], ["Al", 0.8054, 0.4918, 0.578], ["Al", 0.3505, 0.4588, 0.9254], ["O", 0.7468, 0.7866, 0.8966], ["Al", 0.0575, 0.0754, 0.93], ["N", 0.9714, 0.9515, 0.6542], ["O", 0.2659, 0.3004, 0.4806], ["Al", 0.7071, 0.753, 0.5789], ["Al", 0.6084, 0.3993, 0.9172], ["Al", 0.1365, 0.3334, 0.8719], ["Al", 0.5239, 0.3281, 0.7647], ["Al", 0.7342, 0.5411, 0.7784], ["Al", 0.6995, 0.6579, 0.4984], ["Al", 0.4269, 0.1654, 0.6909], ["O", 0.4232, 0.6799, 0.7615], ["O", 0.8088, 0.2753, 0.7341], ["O", 0.3654, 0.0221, 0.7034], ["N", 0.6452, 0.6133, 0.4468], ["O", 0.0708, 0.1122, 0.7132], ["Al", 0.5261, 0.0411, 0.6137], ["Al", 0.0312, 0.8767, 0.871], ["Al", 0.2982, 0.6512, 0.6437], ["N", 0.5993, 0.2689, 0.8706], ["Al", 0.2144, 0.6601, 0.525], ["O", 0.8854, 0.6879, 0.9562], ["Al", 0.2125, 0.0253, 0.7224], ["O", 0.87, 0.3613, 0.4386], ["Al", 0.0575, 0.3462, 0.5956], ["O", 0.4289, 0.1574, 0.6351], ["O", 0.8058, 0.5629, 0.5272], ["O", 0.3349, 0.7419, 0.5511], ["Al", 0.4886, 0.7859, 0.5593], ["N", 0.0367, 0.499, 0.4753], ["O", 0.7848, 0.8884, 0.5953], ["N", 0.369, 0.3965, 0.9783], ["O", 0.1892, 0.0739, 0.6197], ["N", 0.274, 0.258, 0.6864], ["O", 0.2176, 0.3356, 0.6018], ["O", 0.9276, 0.1068, 0.5812], ["O", 0.2488, 0.0878, 0.7733], ["O", 0.2021, 0.7502, 0.4775], ["O", 0.718, 0.0442, 0.9497], ["Al", 0.7112, 0.1565, 0.7418], ["N", 0.4233, 0.2669, 0.8081], ["Al", 0.7153, 0.6388, 0.7018], ["O", 0.0277, 0.2453, 0.6398], ["O", 0.3982, 0.8022, 0.8899], ["O", 0.764, 0.7812, 0.6805], ["Al", 0.2674, 0.9775, 0.8145], ["O", 0.291, 0.5503, 0.6916], ["O", 0.4703, 0.4531, 0.4706], ["Al", 0.0333, 0.1215, 0.8438], ["O", 0.6593, 0.1668, 0.7961], ["O", 0.1682, 0.9343, 0.5461], ["Al", 0.7763, 0.0427, 0.5757], ["O", 0.9714, 0.8818, 0.7526], ["O", 0.4558, 0.4377, 0.7313], ["O", 0.231, 0.8342, 0.7925], ["O", 0.2963, 0.3466, 0.8867], ["Al", 0.8967, 0.3977, 0.7334], ["O", 0.0426, 0.2988, 0.5402], ["O", 0.7986, 0.329, 0.5598], ["O", 0.4188, 0.3767, 0.5594], ["N", 0.3614, 0.8438, 0.9737], ["O", 0.963, 0.4564, 0.7813], ["Al", 0.873, 0.926, 0.7949], ["O", 0.5498, 0.2089, 0.7245]]}, "definitions": "The barrier for holes is the channel's valence edge less the insulator's, and that for electrons is the insulator's conduction edge less the channel's. By our own rule, the glass's valence edge passes over one filled level for every 20 anions, which in oxides usually puts it 0.2 to 0.7 eV under the highest, and with nitrogen can put it further. Its conduction edge passes over up to as many empty levels that are spread over fewer than ten atoms.", "notes_on_the_results": {"why_null": "On silicon, melts by this potential put the conduction edges of Al₂O₃, AlN and ZrO₂ 0.9 to 1.7 eV below those from internal photoemission. Si₃Ge wasn't compared, but its faces are mostly silicon, so its barriers are left null too where the cations are mostly Al or mostly Zr."}, "run_times": ["r²SCAN and HSE06 on the channel's crystal in our DFT code (8 atoms): 120 s on 16 vCPUs (Intel Xeon).", "melt, quench and vibrations of the glass with PET-MAD, 6 runs (130 atoms): 1,934 to 3,005 s each on 4 vCPUs (AMD EPYC).", "r²SCAN relaxation of the glass in our DFT code, 6 runs (130 atoms): 76 to 394 s each on 16 vCPUs (AMD EPYC, Intel Xeon).", "levels of the glass in our DFT code, once with HSE06 and twice with dielectric-dependent PBE0, 6 runs (130 atoms): 138 to 437 s each on 16 vCPUs (AMD EPYC, Intel Xeon).", "melt and quench of the insulator on the channel with PET-MAD, 10 runs (249 atoms): 791 to 1,644 s each on 16 vCPUs (AMD EPYC, Intel Xeon).", "r²SCAN relaxation of the stack in our DFT code, 10 runs (249 atoms): 102 to 344 s each on 16 vCPUs (AMD EPYC, Intel Xeon)."]}